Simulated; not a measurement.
{"formula": "Ag2HgSiS4", "space_group": "I-42m", "property": "point defect", "of": {"defect": "interstitial H"}, "method": {"name": "HSE06 supercell at one k-point, with the atoms held where r²SCAN left them after a search in PBEsol, and corrected for its size", "program": "VASP 6.6.1, with our DFT code for the band gap and the permittivities, and pydefect 0.10.1 for the correction", "known_error": "Hydrogen's levels were 0.09 eV from measured ones on average in eight semiconductors."}, "notes": ["Charges from +1 to −1 were calculated, in a supercell of 48 atoms whose images lie 10.5 Å apart. There, at one mean-value k-point, away from Γ, VASP relaxed eleven defect structures with PBEsol, and then, with r²SCAN, the best at each charge that the defect held. A relaxation stops, often at its first step in the second functional, once it is predicted to gain under 4 meV more in the first or 8 meV in the second, and that gain is counted. One that runs out of steps may have up to 50 meV left. The size correction (after Kumagai and Oba) uses a static permittivity of 9.4 to 15.1 by axis.", "VASP then ran HSE06 on three of the defect's structures and on the perfect cell, with the atoms held. Those are the states that were stable in r²SCAN or might become so, and the hybrid hasn't tested any other charge. The valence-band top is the perfect cell's highest level, moved by r²SCAN's step from its k-point to the true top, and the gap of 1.5 eV is HSE06's by our DFT code. These values leave out spin–orbit coupling, which hardly changes the ground state's gap.", "Only its likeliest places were calculated, so a lower one may have been missed. Only the nearest neighbours are listed, so longer bonds may be left out.", "A shallow level's depth isn't the hybrid's own, since the model takes its mass and permittivity from the study in r²SCAN.", "The remaining notes are on the crystal's structure and ground state.", "r²SCAN puts Cu's and Ag's filled d levels too high, so such a compound's gap is typically 0.6 to 1.1 eV too narrow, and can close."], "caution": "Some of these results are doubtful; see the notes after them.", "values": {"host_band_gap_eV": 1.53, "stable_charges": [1, 0], "transition_levels": [{"charges": "+1/0", "above_valence_band_eV": 1.51, "below_conduction_band_eV": 0.02, "kind": "shallow donor"}]}, "structure": {"cell": {"a": 5.567, "c": 11.573}, "sites": [["Ag", "4d", 0, 0.5, 0.25], ["Hg", "2a", 0, 0, 0], ["Si", "2b", 0, 0, 0.5], ["S", "8i", 0.2155, 0.2155, 0.3873]], "relaxed_in": "r²SCAN", "starting_structure": "a calculated one, made by putting other elements into a structure from the Materials Project or the Crystallography Open Database and relaxing it with the learned potential PET-OMat"}, "ground_state": {"method": "r²SCAN", "program": "our DFT code", "energy_above_hull_meV_per_atom": 10, "magnetic_order": "none"}, "notes_on_the_results": {"notes": ["As the Fermi level rises through the gap, the defect's charge goes from +1 to 0. (+1/0) is shallow: no deeper state of its electron was found, and a hydrogen-like model with a calculated band mass of 0.2 free-electron masses binds it by roughly 0.017 eV. No negative state was found to be stable in the gap (though the crossing (+1/−1) lies only 0.07 eV inside the conduction band).", "Counting from the valence-band top, the study from r²SCAN's energies, in the same gap, has (+1/−1) at 1.48 eV.", "At a charge of +1, it has 1 S at 1.36 Å, and one Ag atom has moved 0.8 Å away from it.", "At a charge of −1 at least one starting structure didn't settle, or rearranged the whole cell, and is left out.", "The remaining notes are on the crystal's structure and ground state.", "The crystal lies 10 meV per atom above another structure of this formula, one built by analogy with a form of Cu₂HgSiS₄, in space group Pmn2_1."]}, "run_times": {"this_property": ["Our DFT code, HSE06 single point with band energies (8 atoms, 75 k-points, bands at 3 k-points): 37 s on 16 vCPUs (AMD EPYC).", "Our DFT code, r²SCAN single point with band energies (8 atoms, 147 k-points, bands at 4 k-points): 7 s on 4 vCPUs (AMD EPYC).", "Our DFT code, r²SCAN DFPT Γ-point phonons, permittivity and Born charges with their ground state (8 atoms, 147 k-points, 8×8×8 k-mesh for the density and further k-points of its own for the field's response): 43 s on 16 vCPUs (AMD EPYC).", "Our DFT code, r²SCAN DFPT Γ-point phonons with their ground state (8 atoms, 600 k-points): 47 s on 16 vCPUs (AMD EPYC).", "pydefect, finite-size charge corrections, 13 runs: 2 to 4 s each on 4 vCPUs (AMD EPYC), summing to 34 s.", "Its runs, timed or not, include those on the perfect crystal, and the semilocal search for the defect's structures."]}}